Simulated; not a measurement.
{"subject": "A step of wet etching: the B–O bond of B(OH)₂–OSi(OH)₃, attacked in water by H₂F₃⁻, with 3 further water molecules", "context": "The cluster is a free molecule that stands for one site of borosilicate glass, with no lattice to hold it. The etchant is met in concentrated HF. Clusters and etchants are crossed systematically, so this needn't be a workable etch, and one step's rate isn't a film's etch rate.", "cluster_smiles": "O[Si](O)(O)[O:2][B:1](O)O", "etchant_smiles": "[F-:3].F.F", "numbered_atoms": "1 is the centre, 2 leaves it, and 3 or an atom like it attacks. Protons on N, O, S and halogens are free to move, so the names are of the starting forms.", "total_charge": -1, "method": {"search": "A learned potential (OrbMol-v2), with a correction for the solvent that we fitted to DFT, searched at random for the complexes, intermediates and saddles, with protons passing directly or by way of the other molecules. It kept only paths on which the named etchant breaks the named bond, though a water may bind the centre too, and which leave the cluster's other bonds whole. So an attack by another of the molecules, on another bond or on a capping group may be faster. Most of that search ran on a quicker network that we taught to copy the potential, which then refined the lowest. All structures are closed shells, so no path by way of radicals, or of the solid's own electrons and holes, was searched.", "structures_and_vibrations": "B3LYP-D4 in PySCF, in a C-PCM continuum of water with SMD's radii (but at least 2 Å for metals), then converged the lowest candidates, followed each saddle downhill to both its ends by relaxations in short steps, and gave the vibrations, by differences of its forces. Its basis is def2-SVP on H to F, and def2-TZVP on heavier atoms without the main groups' f functions, with diffuse functions on N, chalcogens and halogens. Every structure, vibration and energy here is from DFT or beyond. ", "energies": "Final energies are single points by PySCF, in the def2-TZVPD basis with density fitting, in SMD's continuum of water at 25 °C, with SMD18's radii for Br and I and at least 2 Å for each metal. Elements past Kr have def2's scalar-relativistic core potentials, and there is no other relativity, no spin–orbit coupling and no counterpoise correction. The second continuum is C-PCM, with 1.2 times the van der Waals radii (1.32 Å for H, and at least 2.4 Å for metals) and no surface tensions. The values in a vacuum are on the same structures. There most ions with two or more negative charges don't bind their last electrons, which only the basis holds in. CCSD(T) is a composite estimate of its basis limit in a vacuum, with ωB97M-V's solvation energy added: Hartree–Fock in quadruple zeta, MP2's correlation extrapolated from triple and quadruple zeta (both by PySCF), and Psi4's DLPNO-CCSD(T) less its local MP2 in triple zeta, with its normal cut-offs, but for a tight one on pairs and looser ones on triples. The bases are jun-cc-pV(n+d)Z for H, B to F and Al to Cl, cc-pwCVnZ for the d block, and aug-cc-pwCVnZ less its highest diffuse shell for the heavier p block, with core potentials from Cu on. The d block's outer cores and the heavier p block's d shells are correlated, and other cores are frozen. On 14 small reactions of ours, the local approximation was 0.014 eV (0.6% of their mean size) from canonical CCSD(T) on average, and at most 0.04 eV (3%), and bound every complex a little too weakly.", "charges_and_bond_orders": "Charges, Wiberg's bond orders (both in intrinsic atomic orbitals) and frontier levels are ωB97M-V's in SMD. Atoms are numbered by their lines in that point's own structure, and angles are in degrees.", "free_energies": "A free energy adds to each method's energy the zero-point and thermal terms of a rigid rotor and harmonic oscillator, with Grimme's free-rotor entropy for soft modes, at 1 mol/L. Each state is the lowest arrangement that was found for it, with no symmetry number or entropy of conformers, so values are for one bond. Changes of conformer and of hydrogen bonds, the moves of protons away from an intermediate's centre or within the reactants' and products' complexes, and a metal's uptake of water are all taken to be fast.", "barriers_and_rates": "The barrier is the largest rise in free energy along the path, from the separate reactants, their complex, or any intermediate that is reached before that rise's top. B3LYP-D4, with estimated thermal terms, judges which minima off the path are so reached. But where such a minimum seemed deep enough to raise the barrier, and its way in lay within about 30 kJ/mol of that top, ωB97M-V at 25 °C settles it for all methods. Every method's barrier is along the path that is lowest by ωB97M-V, which needn't be its own lowest. Rates are Eyring's, with no tunnelling or recrossing. The continuum is that of pure water at 25 °C at every temperature, which is a rough stand-in for a hot or concentrated bath, and its own entropy is counted in the energy. Bringing molecules together costs a gas's entropy here, so a barrier from the separate reactants probably grows too fast with temperature, by roughly 15 kJ/mol in 100 K, and these rates give no reliable activation energy."}, "known_errors": "These calculations missed their check against measurements, in every method. On 31 measured rates of molecules in water, ωB97M-V's barriers are 13 kJ/mol (17%) off on average, which is over a hundredfold in rate. It orders 49 of 53 clearly different pairs of molecules' rates rightly, but its differences are about as far off as the measured ones are large. Against 19 etch rates of Si, Ge and their compounds, each taken as one site's barrier, it's 27 kJ/mol (30%) off, and orders only 16 of 21 clear pairs rightly, so it doesn't predict selectivities. Its 22 activation energies are 30 kJ/mol (51%) too low on average. No molecule tested an oxidation, fluoride's attack on Si, or any bond of Si or Ge but Si–O, and nothing tested HfO₂, ZrO₂, a low-k film or any III–V compound but AlN. For four reactions of fluoroborates, ωB97M-V's barriers are 16 kJ/mol (17%) off on average. In our own tests, three new searches in place of the one, with an earlier and less thorough way of following them up, moved 102 barriers by 4 kJ/mol (6%) on average, 13 of them by over 10, and by at most 26. Converging and vibrating the structures again in a triple-zeta basis on every atom moved 21 smaller cases' barriers by 1.2 kJ/mol (1.4%) on average, and by at most 4. The forces leave out the grid's response. Adding it, on a finer grid, moved 34 structures' free energies by 0.3 kJ/mol on average (0.4% of a typical barrier), and by at most 3.", "separate_reactants": {"about": "The zero of every level is the cluster alone at 1 mol/L, and the etchant together with its waters at 1 mol/L, each in the continuum.", "cluster": {"centre": "B2", "centre's_charge": 0.99, "centre's_neighbours": [{"atoms": "B2–O4", "group": "O(Si), which leaves", "length_ang": 1.375, "bond_order": 0.94, "charge": -0.89, "hydrogen_bonds_accepted": 0}, {"atoms": "B2–O1", "group": "OH", "length_ang": 1.367, "bond_order": 1.01, "charge": -0.75, "hydrogen_bonds_accepted": 0, "angle_from_the_leaving_atom": 121}, {"atoms": "B2–O3", "group": "OH", "length_ang": 1.369, "bond_order": 1.0, "charge": -0.75, "hydrogen_bonds_accepted": 0, "angle_from_the_leaving_atom": 119}], "highest_filled_eV": -11.565, "lowest_empty_eV": 0.49}, "etchant_with_its_waters": {"molecules": "HF₂⁻ + HF + 3 H₂O", "highest_filled_eV": -11.493}}, "mechanism": "associative: the centre takes a new group, and the bond breaks afterwards", "lowest_path_found": [{"point": "the reactants' complex", "molecules": "BSiH₅O₆ + HF₂⁻ + F⁻ + H₃O⁺ + 2 H₂O", "free_energy_at_25_C_kJ_per_mol": {"ωB97M-V": 7.8, "PBE0-D3(BJ)": 2.4, "r²SCAN-D4": -6.0, "LC-ωPBE-D3(BJ)": 11.8, "ωB97M-V in C-PCM": 11.7}, "energy_without_thermal_terms_by_ωB97M-V_kJ_per_mol": -61.6, "centre": "B6", "centre's_charge": 0.95, "centre's_neighbours": [{"atoms": "B6–O5", "group": "O(Si), which leaves", "length_ang": 1.373, "bond_order": 0.95, "charge": -0.88, "hydrogen_bonds_accepted": 0}, {"atoms": "B6–O7", "group": "OH", "length_ang": 1.361, "bond_order": 1.05, "charge": -0.75, "hydrogen_bonds_accepted": 0, "angle_from_the_leaving_atom": 124}, {"atoms": "B6–O8", "group": "OH", "length_ang": 1.378, "bond_order": 0.98, "charge": -0.74, "hydrogen_bonds_accepted": 1, "angle_from_the_leaving_atom": 119}]}, {"point": "saddle 1", "what": "Between the two ends of its descents, B6–F11 forms and H21 moves from F11 to O12.", "unstable_mode_per_cm": "337i", "that_mode_mostly_changes": ["B6–F11", "F11–H21", "O12–H21"], "free_energy_at_25_C_kJ_per_mol": {"ωB97M-V": 34.8, "PBE0-D3(BJ)": 37.0, "r²SCAN-D4": 23.7, "LC-ωPBE-D3(BJ)": 42.7, "ωB97M-V in C-PCM": 41.0}, "energy_without_thermal_terms_by_ωB97M-V_kJ_per_mol": -38.2, "centre": "B6", "centre's_charge": 0.93, "centre's_neighbours": [{"atoms": "B6–O5", "group": "O(Si), which leaves", "length_ang": 1.393, "bond_order": 0.89, "charge": -0.88, "hydrogen_bonds_accepted": 0}, {"atoms": "B6–O7", "group": "OH", "length_ang": 1.404, "bond_order": 0.9, "charge": -0.74, "hydrogen_bonds_accepted": 1, "angle_from_the_leaving_atom": 116}, {"atoms": "B6–O8", "group": "OH", "length_ang": 1.388, "bond_order": 0.96, "charge": -0.78, "hydrogen_bonds_accepted": 0, "angle_from_the_leaving_atom": 118}, {"atoms": "B6–F11", "group": "F", "length_ang": 1.96, "bond_order": 0.26, "charge": -0.59, "hydrogen_bonds_accepted": 1, "angle_from_the_leaving_atom": 100}], "other_changing_bonds": [{"atoms": "F11–H21", "length_ang": 1.24, "bond_order": 0.32}, {"atoms": "O12–H21", "length_ang": 1.123, "bond_order": 0.51}]}, {"point": "intermediate 1", "what": "an adduct", "molecules": "BSiH₅O₆F⁻ + HF₂⁻ + H₃O⁺ + 2 H₂O", "free_energy_at_25_C_kJ_per_mol": {"ωB97M-V": 7.2, "PBE0-D3(BJ)": 6.0, "r²SCAN-D4": -4.0, "LC-ωPBE-D3(BJ)": 11.9, "ωB97M-V in C-PCM": 16.1}, "energy_without_thermal_terms_by_ωB97M-V_kJ_per_mol": -74.6, "centre": "B6", "centre's_charge": 0.94, "centre's_neighbours": [{"atoms": "B6–O5", "group": "O(Si), which leaves", "length_ang": 1.447, "bond_order": 0.79, "charge": -0.92, "hydrogen_bonds_accepted": 0}, {"atoms": "B6–O7", "group": "OH", "length_ang": 1.49, "bond_order": 0.72, "charge": -0.75, "hydrogen_bonds_accepted": 1, "angle_from_the_leaving_atom": 113}, {"atoms": "B6–O8", "group": "OH", "length_ang": 1.458, "bond_order": 0.79, "charge": -0.78, "hydrogen_bonds_accepted": 1, "angle_from_the_leaving_atom": 107}, {"atoms": "B6–F9", "group": "F", "length_ang": 1.445, "bond_order": 0.69, "charge": -0.54, "hydrogen_bonds_accepted": 0, "angle_from_the_leaving_atom": 110}]}, {"point": "saddle 2", "what": "Between the two ends of its descents, H25 moves from O13 to O5.", "unstable_mode_per_cm": "557i", "that_mode_mostly_changes": ["O13–H25", "O5–H25"], "free_energy_at_25_C_kJ_per_mol": {"ωB97M-V": 18.8, "PBE0-D3(BJ)": 20.4, "r²SCAN-D4": 5.2, "LC-ωPBE-D3(BJ)": 26.4, "ωB97M-V in C-PCM": 30.2}, "energy_without_thermal_terms_by_ωB97M-V_kJ_per_mol": -55.7, "note": "By ωB97M-V, with the thermal terms, it lies under a neighbouring minimum, and so is no barrier from that side.", "centre": "B6", "centre's_charge": 0.95, "centre's_neighbours": [{"atoms": "B6–O5", "group": "OH(Si), which leaves", "length_ang": 1.57, "bond_order": 0.58, "charge": -0.83, "hydrogen_bonds_accepted": 0}, {"atoms": "B6–O7", "group": "OH", "length_ang": 1.437, "bond_order": 0.83, "charge": -0.78, "hydrogen_bonds_accepted": 1, "angle_from_the_leaving_atom": 110}, {"atoms": "B6–O8", "group": "OH", "length_ang": 1.434, "bond_order": 0.86, "charge": -0.81, "hydrogen_bonds_accepted": 0, "angle_from_the_leaving_atom": 108}, {"atoms": "B6–F11", "group": "F", "length_ang": 1.424, "bond_order": 0.71, "charge": -0.51, "hydrogen_bonds_accepted": 0, "angle_from_the_leaving_atom": 105}], "other_changing_bonds": [{"atoms": "O5–H25", "length_ang": 1.181, "bond_order": 0.43}, {"atoms": "O13–H25", "length_ang": 1.243, "bond_order": 0.39}]}, {"point": "intermediate 2", "what": "an adduct", "molecules": "BSiH₆O₆F + HF₂⁻ + 3 H₂O", "free_energy_at_25_C_kJ_per_mol": {"ωB97M-V": 20.5, "PBE0-D3(BJ)": 22.1, "r²SCAN-D4": 12.1, "LC-ωPBE-D3(BJ)": 26.5, "ωB97M-V in C-PCM": 25.6}, "energy_without_thermal_terms_by_ωB97M-V_kJ_per_mol": -59.4, "centre": "B6", "centre's_charge": 0.97, "centre's_neighbours": [{"atoms": "B6–O5", "group": "OH(Si), which leaves", "length_ang": 1.6, "bond_order": 0.54, "charge": -0.78, "hydrogen_bonds_accepted": 0}, {"atoms": "B6–O7", "group": "OH", "length_ang": 1.433, "bond_order": 0.84, "charge": -0.77, "hydrogen_bonds_accepted": 1, "angle_from_the_leaving_atom": 108}, {"atoms": "B6–O8", "group": "OH", "length_ang": 1.428, "bond_order": 0.84, "charge": -0.75, "hydrogen_bonds_accepted": 1, "angle_from_the_leaving_atom": 109}, {"atoms": "B6–F11", "group": "F", "length_ang": 1.411, "bond_order": 0.73, "charge": -0.51, "hydrogen_bonds_accepted": 0, "angle_from_the_leaving_atom": 103}]}, {"point": "saddle 3", "what": "Between the two ends of its descents, B6–O5 breaks.", "unstable_mode_per_cm": "188i", "that_mode_mostly_changes": ["O5–B6"], "free_energy_at_25_C_kJ_per_mol": {"ωB97M-V": 22.8, "PBE0-D3(BJ)": 29.1, "r²SCAN-D4": 15.9, "LC-ωPBE-D3(BJ)": 36.5, "ωB97M-V in C-PCM": 29.0}, "energy_without_thermal_terms_by_ωB97M-V_kJ_per_mol": -55.2, "centre": "B6", "centre's_charge": 0.99, "centre's_neighbours": [{"atoms": "B6–O5", "group": "OH(Si), which leaves", "length_ang": 1.939, "bond_order": 0.29, "charge": -0.83, "hydrogen_bonds_accepted": 0}, {"atoms": "B6–O7", "group": "OH", "length_ang": 1.387, "bond_order": 0.94, "charge": -0.77, "hydrogen_bonds_accepted": 1, "angle_from_the_leaving_atom": 103}, {"atoms": "B6–O8", "group": "OH", "length_ang": 1.387, "bond_order": 0.94, "charge": -0.77, "hydrogen_bonds_accepted": 0, "angle_from_the_leaving_atom": 103}, {"atoms": "B6–F11", "group": "F", "length_ang": 1.383, "bond_order": 0.77, "charge": -0.48, "hydrogen_bonds_accepted": 0, "angle_from_the_leaving_atom": 95}]}, {"point": "the products' complex", "molecules": "SiH₄O₄ + BH₂O₂F₂⁻ + F⁻ + H₃O⁺ + 2 H₂O", "free_energy_at_25_C_kJ_per_mol": {"ωB97M-V": -10.1, "PBE0-D3(BJ)": -9.4, "r²SCAN-D4": -21.8, "LC-ωPBE-D3(BJ)": -3.0, "ωB97M-V in C-PCM": -1.9}, "energy_without_thermal_terms_by_ωB97M-V_kJ_per_mol": -90.5, "centre": "B6", "centre's_charge": 1.01, "centre's_neighbours": [{"atoms": "B6–O5", "group": "OH(Si), which leaves", "length_ang": 5.586, "bond_order": 0, "charge": -0.92, "hydrogen_bonds_accepted": 0}, {"atoms": "B6–O7", "group": "OH", "length_ang": 1.442, "bond_order": 0.8, "charge": -0.77, "hydrogen_bonds_accepted": 1}, {"atoms": "B6–O8", "group": "OH", "length_ang": 1.453, "bond_order": 0.78, "charge": -0.77, "hydrogen_bonds_accepted": 1}, {"atoms": "B6–F9", "group": "F", "length_ang": 1.427, "bond_order": 0.71, "charge": -0.53, "hydrogen_bonds_accepted": 0}, {"atoms": "B6–F10", "group": "F", "length_ang": 1.461, "bond_order": 0.65, "charge": -0.51, "hydrogen_bonds_accepted": 1}]}], "barrier": {"at_25_C_kJ_per_mol": {"ωB97M-V": 34.8, "PBE0-D3(BJ)": 37.0, "r²SCAN-D4": 29.7, "LC-ωPBE-D3(BJ)": 42.7, "ωB97M-V in C-PCM": 41.0}, "range_over_the_methods_kJ_per_mol": 13.0, "that_range_as_percent_of_ωB97M-V's_barrier": 37, "by_ωB97M-V_it_runs": "from the separate reactants to saddle 1", "its_parts_by_ωB97M-V_kJ_per_mol": {"energy_in_a_vacuum": -77.1, "the_continuum": 38.9, "zero_point_energy": 11.0, "thermal_enthalpy": -3.9, "minus_T_times_entropy": 65.9}, "the_same_rise_by_the_structures'_B3LYP-D4_kJ_per_mol": 29.8}, "rates": [{"celsius": 25, "barrier_by_ωB97M-V_kJ_per_mol": 34.8, "log10_of_the_rate_per_second_with_1_mol_per_L_of_etchant": {"ωB97M-V": 6.7, "PBE0-D3(BJ)": 6.3, "r²SCAN-D4": 7.6, "LC-ωPBE-D3(BJ)": 5.3, "ωB97M-V in C-PCM": 5.6}, "log10_of_the_dilute_rate_constant_from_the_separate_reactants_by_ωB97M-V_L_per_mol_s": 6.7}, {"celsius": 80, "barrier_by_ωB97M-V_kJ_per_mol": 46.8, "log10_of_the_rate_per_second_with_1_mol_per_L_of_etchant": {"ωB97M-V": 5.9, "PBE0-D3(BJ)": 5.6, "r²SCAN-D4": 7.6, "LC-ωPBE-D3(BJ)": 4.8, "ωB97M-V in C-PCM": 5.0}}], "other_minima": [{"point": "intermediate 3", "what": "an adduct", "molecules": "BSiH₆O₆F + HF₂⁻ + 3 H₂O", "free_energy_at_25_C_kJ_per_mol": {"ωB97M-V": -3.1, "PBE0-D3(BJ)": -1.0, "r²SCAN-D4": -9.5, "LC-ωPBE-D3(BJ)": 3.6, "ωB97M-V in C-PCM": 0.2}, "energy_without_thermal_terms_by_ωB97M-V_kJ_per_mol": -81.2, "centre": "B6", "centre's_charge": 0.96, "centre's_neighbours": [{"atoms": "B6–O5", "group": "O(Si), which leaves", "length_ang": 1.426, "bond_order": 0.83, "charge": -0.91, "hydrogen_bonds_accepted": 0}, {"atoms": "B6–O7", "group": "OH₂", "length_ang": 1.555, "bond_order": 0.59, "charge": -0.64, "hydrogen_bonds_accepted": 0, "angle_from_the_leaving_atom": 111}, {"atoms": "B6–O8", "group": "OH", "length_ang": 1.438, "bond_order": 0.83, "charge": -0.76, "hydrogen_bonds_accepted": 1, "angle_from_the_leaving_atom": 109}, {"atoms": "B6–F9", "group": "F", "length_ang": 1.425, "bond_order": 0.72, "charge": -0.52, "hydrogen_bonds_accepted": 0, "angle_from_the_leaving_atom": 112}]}], "ways_into_side_wells": [{"from": "intermediate 1", "to": "intermediate 3", "point": "saddle 4", "what": "Between the two ends of its descents, H18 moves from O12 to O7.", "unstable_mode_per_cm": "578i", "that_mode_mostly_changes": ["O12–H18", "O7–H18"], "free_energy_at_25_C_kJ_per_mol": {"ωB97M-V": 2.9, "PBE0-D3(BJ)": 1.6, "r²SCAN-D4": -9.3, "LC-ωPBE-D3(BJ)": 7.4, "ωB97M-V in C-PCM": 10.5}, "energy_without_thermal_terms_by_ωB97M-V_kJ_per_mol": -70.5, "note": "By ωB97M-V, with the thermal terms, it lies under a neighbouring minimum, and so is no barrier from that side.", "centre": "B6", "centre's_charge": 0.96, "centre's_neighbours": [{"atoms": "B6–O5", "group": "O(Si), which leaves", "length_ang": 1.429, "bond_order": 0.81, "charge": -0.91, "hydrogen_bonds_accepted": 0}, {"atoms": "B6–O7", "group": "OH₂", "length_ang": 1.527, "bond_order": 0.64, "charge": -0.68, "hydrogen_bonds_accepted": 0, "angle_from_the_leaving_atom": 109}, {"atoms": "B6–O8", "group": "OH", "length_ang": 1.453, "bond_order": 0.81, "charge": -0.78, "hydrogen_bonds_accepted": 1, "angle_from_the_leaving_atom": 108}, {"atoms": "B6–F9", "group": "F", "length_ang": 1.433, "bond_order": 0.71, "charge": -0.52, "hydrogen_bonds_accepted": 0, "angle_from_the_leaving_atom": 112}], "other_changing_bonds": [{"atoms": "O7–H18", "length_ang": 1.204, "bond_order": 0.41}, {"atoms": "O12–H18", "length_ang": 1.213, "bond_order": 0.42}]}], "net_reaction": {"about": "That bond's reaction with the neutral reagent, between separate molecules in the continuum with no explicit water, each at 1 mol/L but for water, which is pure. Against eight measured equilibria, ωB97M-V's net reactions are 28 kJ/mol (109%) too favourable for the four in which HF replaces a borate's OH, and 6 (47%) off on average for the rest. Against the NBS tables (Wagman et al., J. Phys. Chem. Ref. Data 11, Suppl. 2, 1982), ωB97M-V in SMD hydrates a lone HF 14 kJ/mol (43%) too weakly, and a water 4 kJ/mol (16%) too strongly, which by itself makes the side with HF too high.", "smiles": "F + OB(O)O[Si](O)(O)O >> OB(O)F + O[Si](O)(O)O", "free_energy_at_25_C_kJ_per_mol": {"ωB97M-V": -24.8, "PBE0-D3(BJ)": -24.6, "r²SCAN-D4": -27.4, "LC-ωPBE-D3(BJ)": -23.5, "CCSD(T)": -23.3, "ωB97M-V in C-PCM": -20.8}, "energy_without_thermal_terms_by_ωB97M-V_kJ_per_mol": -15.8}, "other_saddles_or_held_points": {"about": "These are the structures' own B3LYP-D4 energies, with no thermal terms, above the reactants' complex. None is on the paths above.", "list": [{"between": ["intermediate 3", "intermediate 2"], "is_a_saddle": true, "energy_kJ_per_mol": 35.6, "changing_bonds_ang": ["O–H 1.03", "O–H 1.39", "F–H 1.03", "F–H 3.05", "O–H 1.52"]}, {"between": ["the products' complex", "intermediate 3"], "is_a_saddle": true, "energy_kJ_per_mol": 41.1, "changing_bonds_ang": ["O–B 1.95", "O–H 1.36", "F–H 1.04"]}, {"between": ["the reactants' complex", "intermediate 3"], "is_a_saddle": true, "energy_kJ_per_mol": 45.4, "changing_bonds_ang": ["B–F 1.94", "O–H 1.31", "F–H 1.36", "F–H 1.06", "O–H 1.06"]}]}, "starts_in_the_search": 9855, "series": ["B–OSi(OH)₃, with OH or F on the centre, in which what changes is the number of F groups on the centre", "B(OH)₂ bound to a bridge, in which what changes is the group that leaves", "B(OH)₂–OSi(OH)₃ with each etchant"], "structures_ang": {"the separate cluster": ["O 2.422 1.452 0.560", "B 1.533 0.458 0.258", "O 1.956 -0.838 0.142", "O 0.203 0.745 0.060", "Si -1.135 -0.137 -0.262", "O -1.400 -1.011 1.094", "O -0.992 -1.056 -1.603", "O -2.360 0.864 -0.652", "H 2.009 2.328 0.617", "H 2.907 -0.954 0.293", "H -2.158 -1.614 1.121", "H -0.351 -1.783 -1.606", "H -2.633 1.546 -0.021"], "the reactants' complex": ["O -0.606 -1.941 1.318", "Si -1.705 -0.998 0.564", "O -2.286 0.202 1.496", "O -2.902 -2.043 0.184", "O -1.062 -0.321 -0.773", "B 0.007 -0.177 -1.622", "O 0.855 -1.183 -1.968", "O 0.259 1.058 -2.180", "F 1.389 -0.621 2.207", "F -1.028 2.470 1.172", "F -1.258 3.008 -1.078", "O 1.376 1.635 1.532", "O 2.545 1.948 -0.812", "O 0.435 -3.545 -0.682", "H 0.193 -1.466 1.698", "H -1.851 1.091 1.415", "H -3.706 -1.697 -0.232", "H 0.686 -2.057 -1.533", "H -0.353 1.755 -1.853", "H 0.435 1.961 1.402", "H -1.165 2.784 -0.067", "H 1.848 1.735 0.647", "H 1.373 0.538 1.847", "H 3.281 1.331 -0.949", "H 1.841 1.647 -1.429", "H 0.118 -3.145 0.159", "H 1.281 -3.966 -0.463"], "saddle 1": ["O -0.644 -0.636 1.727", "Si -1.314 0.525 0.778", "O -2.407 -0.200 -0.188", "O -2.054 1.662 1.704", "O -0.226 1.312 -0.111", "B 1.112 1.601 -0.374", "O 1.895 1.985 0.727", "O 1.439 2.129 -1.615", "F -0.461 1.258 -3.452", "F -1.456 -0.675 -2.600", "F 1.812 -0.217 -0.589", "O 0.513 -1.929 -1.570", "O 1.609 0.268 2.858", "O -0.370 -3.103 0.595", "H 0.173 -0.368 2.234", "H -2.116 -0.402 -1.114", "H -2.673 1.368 2.387", "H 2.786 2.267 0.471", "H 0.788 1.867 -2.296", "H -0.914 0.408 -3.082", "H 1.131 -1.109 -1.118", "H -0.273 -1.489 -2.022", "H 0.141 -2.459 -0.792", "H 1.815 0.940 2.164", "H 1.459 0.778 3.669", "H -1.244 -3.515 0.514", "H -0.522 -2.263 1.096"], "intermediate 1": ["O -2.818 -1.427 1.791", "Si -1.705 -0.881 0.707", "O -2.314 0.589 0.321", "O -1.691 -1.908 -0.571", "O -0.212 -0.826 1.304", "B 0.610 -0.035 2.195", "O 0.445 1.433 2.002", "O 1.999 -0.391 1.929", "F 0.260 -0.326 3.566", "F -1.129 1.859 -1.690", "F -0.672 0.483 -3.512", "O 1.006 2.075 -0.360", "O 0.506 -1.557 -2.165", "O 2.368 -0.043 -0.751", "H -2.625 -2.256 2.251", "H -1.904 1.073 -0.435", "H -0.892 -1.873 -1.151", "H -0.440 1.736 2.257", "H 2.610 0.152 2.446", "H -0.890 1.103 -2.712", "H 0.157 2.027 -0.911", "H 0.736 1.866 0.637", "H 1.582 1.256 -0.624", "H 0.134 -0.886 -2.781", "H 0.809 -2.290 -2.723", "H 2.304 -0.292 0.208", "H 1.765 -0.659 -1.230"], "saddle 2": ["O -2.460 0.793 -0.927", "Si -0.993 1.305 -1.422", "O -1.111 1.753 -2.987", "O -0.434 2.616 -0.651", "O 0.033 0.011 -1.202", "B 1.600 -0.044 -1.279", "O 2.169 0.090 0.034", "O 1.962 -1.286 -1.897", "F -0.792 0.063 2.783", "F -2.486 -0.556 1.356", "F 1.962 1.096 -2.052", "O 0.873 1.943 1.563", "O -0.766 -1.983 -0.082", "O 1.058 -1.777 1.865", "H -2.539 0.341 -0.051", "H -1.567 1.163 -3.605", "H 0.029 2.457 0.222", "H 1.952 -0.671 0.607", "H 1.511 -1.409 -2.744", "H -1.607 -0.212 2.121", "H -1.538 -1.654 0.444", "H 0.266 1.362 2.065", "H 1.440 1.307 1.056", "H -0.057 -2.116 0.605", "H -0.378 -0.972 -0.692", "H 0.495 -1.166 2.387", "H 1.375 -2.453 2.482"], "intermediate 2": ["O -2.505 0.293 -0.149", "Si -1.059 0.792 -0.684", "O -1.282 1.241 -2.221", "O -0.372 1.982 0.179", "O -0.031 -0.553 -0.575", "B 1.562 -0.627 -0.707", "O 2.102 -0.887 0.596", "O 2.034 0.599 -1.266", "F -1.072 -0.159 3.652", "F -2.494 -1.085 2.072", "F 1.758 -1.684 -1.621", "O 0.979 1.046 2.276", "O -0.965 -2.601 0.564", "O 0.998 1.647 -3.555", "H -2.565 -0.174 0.726", "H -0.486 1.474 -2.773", "H 0.127 1.712 1.004", "H 1.841 -1.755 0.936", "H 2.164 1.291 -0.602", "H -1.721 -0.575 2.947", "H -1.501 -3.159 -0.022", "H 0.295 0.599 2.817", "H 1.440 0.321 1.792", "H -1.604 -2.181 1.197", "H -0.425 -1.426 -0.156", "H 1.512 1.297 -2.785", "H 1.271 2.573 -3.645"], "saddle 3": ["O -2.402 0.892 -0.774", "Si -0.924 1.204 -1.386", "O -1.091 1.599 -2.963", "O -0.162 2.484 -0.744", "O 0.010 -0.151 -1.174", "B 1.942 -0.311 -1.189", "O 2.274 -0.181 0.152", "O 2.321 0.683 -2.079", "F -0.651 0.147 2.842", "F -2.442 -0.416 1.517", "F 1.961 -1.584 -1.731", "O 1.072 1.887 1.541", "O -1.120 -2.212 0.044", "O 1.021 -1.905 1.837", "H -2.468 0.443 0.108", "H -1.610 1.016 -3.536", "H 0.277 2.346 0.143", "H 1.896 -0.890 0.733", "H 2.479 1.532 -1.643", "H -1.508 -0.106 2.225", "H -1.624 -2.879 -0.447", "H 0.435 1.355 2.063", "H 1.627 1.208 1.093", "H -1.768 -1.720 0.601", "H -0.420 -0.969 -0.786", "H 0.346 -2.252 1.218", "H 0.529 -1.222 2.336"], "the products' complex": ["O 2.253 0.744 1.156", "Si 2.060 0.674 -0.455", "O 1.117 1.881 -1.031", "O 1.473 -0.776 -0.947", "O 3.599 0.869 -0.994", "B -1.894 0.017 -1.546", "O -2.087 0.013 -0.117", "O -0.958 -1.031 -1.916", "F -3.127 -0.146 -2.246", "F -1.377 1.319 -1.961", "F 0.171 0.665 2.671", "O -1.492 2.265 1.343", "O 1.056 -2.744 0.874", "O -0.915 -1.285 1.729", "H 1.450 0.728 1.750", "H 0.216 1.691 -1.367", "H 0.554 -0.849 -1.351", "H -1.990 0.902 0.300", "H -0.934 -1.168 -2.874", "H -0.429 -0.467 2.193", "H -0.189 -1.916 1.398", "H -0.867 1.746 1.909", "H -2.189 2.565 1.945", "H 1.339 -2.114 0.166", "H 0.798 -3.556 0.411", "H 3.746 0.838 -1.950", "H -1.384 -0.867 0.911"], "intermediate 3": ["O -0.705 2.060 -2.865", "Si -0.172 1.564 -1.389", "O 1.411 1.159 -1.493", "O -0.401 2.898 -0.476", "O -0.991 0.278 -0.861", "B -1.810 -0.196 0.206", "O -1.116 0.002 1.583", "O -2.053 -1.602 0.031", "F -3.012 0.559 0.338", "F 1.861 1.727 2.574", "F -0.338 2.371 2.104", "O 1.275 -0.907 1.840", "O -0.103 -3.021 -1.218", "O 1.979 -1.384 -0.754", "H -0.496 1.502 -3.628", "H 1.657 0.231 -1.249", "H -0.367 2.787 0.507", "H -0.931 0.964 1.825", "H -2.555 -1.993 0.760", "H 1.675 -0.055 2.109", "H 0.903 2.041 2.380", "H 1.626 -1.088 0.934", "H -0.198 -0.454 1.655", "H -0.372 -3.079 -2.147", "H -0.840 -2.536 -0.766", "H 2.816 -1.806 -0.997", "H 1.256 -2.024 -1.003"], "saddle 4": ["O -2.704 -1.461 1.908", "Si -1.712 -0.883 0.731", "O -2.322 0.571 0.291", "O -1.716 -1.939 -0.522", "O -0.216 -0.814 1.317", "B 0.623 -0.065 2.198", "O 0.418 1.423 1.923", "O 1.998 -0.471 1.962", "F 0.267 -0.243 3.574", "F -1.188 1.805 -1.751", "F -0.649 0.441 -3.540", "O 0.983 2.032 -0.346", "O 0.441 -1.606 -2.162", "O 2.396 -0.158 -0.763", "H -3.659 -1.433 1.754", "H -1.930 1.029 -0.492", "H -0.941 -1.896 -1.136", "H 0.687 1.758 0.798", "H 2.627 0.020 2.511", "H -0.907 1.069 -2.739", "H 0.155 1.989 -0.902", "H 0.906 1.987 2.543", "H 1.550 1.247 -0.626", "H 0.092 -0.921 -2.778", "H 0.716 -2.349 -2.721", "H 2.322 -0.383 0.196", "H 1.762 -0.751 -1.225"]}, "run_times": ["search by a learned potential (OrbMol-v2) plus a model of solvation (27 atoms): 599 s on 32 vCPUs (AMD EPYC).", "convergence of saddles, with the descents to their ends, by B3LYP-D4 in C-PCM water, in PySCF, 8 runs (27 atoms): 488 to 1,882 s each on 8 vCPUs (AMD EPYC, Intel Xeon).", "relaxation of the lowest candidates by B3LYP-D4 in C-PCM water, in PySCF, 7 runs (27 atoms): 230 to 532 s each on 8 vCPUs (AMD EPYC).", "vibrations by B3LYP-D4 in C-PCM water, in PySCF, 9 runs (27 atoms): 499 to 864 s each on 32 vCPUs (AMD EPYC, Intel Xeon).", "def2-TZVPD single points in PySCF, in four functionals in SMD water, and in ωB97M-V also in C-PCM and a vacuum, 13 runs (27 atoms): 474 to 925 s each on 8 vCPUs (AMD EPYC, Intel Xeon).", "search by a learned potential (OrbMol-v2) plus a model of solvation, 3 runs (13 to 14 atoms): 172 to 416 s each on 16 vCPUs (AMD EPYC).", "relaxation of the lowest candidates by B3LYP-D4 in C-PCM water, in PySCF, 9 runs (2 to 14 atoms): 12 to 233 s each on 4 vCPUs (AMD EPYC).", "vibrations by B3LYP-D4 in C-PCM water, in PySCF (13 atoms): 165 s on 16 vCPUs (AMD EPYC).", "vibrations by B3LYP-D4 in C-PCM water, in PySCF, 5 runs (2 to 14 atoms): 7 to 282 s each on 4 vCPUs (AMD EPYC).", "def2-TZVPD single points in PySCF, in four functionals in SMD water, and in ωB97M-V also in C-PCM and a vacuum, 6 runs (2 to 14 atoms): 11 to 234 s each on 4 vCPUs (AMD EPYC, Intel Xeon).", "search by a learned potential (OrbMol-v2) plus a model of solvation, 3 runs (2 to 9 atoms): 11 to 208 s each on 4 vCPUs (AMD EPYC)."]}